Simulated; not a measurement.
{"formula": "Ag2InSbS4", "space_group": "Pmn2_1", "property": "band gap under pressure", "method": {"name": "r²SCAN+rVV10, from cells of slightly less and more volume with the shape and atoms relaxed, at 0 K", "program": "dft", "known_error": "In our tests of r²SCAN on nine mostly stiff crystals without moments, the gap's dE/d ln V was on average 1.0 eV from the measured one and its dE/dP 7 meV per GPa, though a soft crystal's error per GPa can be many times that."}, "notes": ["The slopes leave out spin–orbit coupling, which can change them.", "The remaining notes are on the crystal's structure and ground state.", "r²SCAN+rVV10 puts Cu's and Ag's filled d levels too high, so such a compound's gap is typically 0.6 to 1.1 eV too narrow, and can close."], "caution": "Some of these results are doubtful; see the notes after them.", "values": {"gap_slope_with_pressure_meV_per_GPa": -69.2, "gap_slope_with_log_volume_eV": 2.71, "least_direct_gap_slope_with_log_volume_eV": null, "hydrostatic_bulk_modulus_GPa": 39.1}, "structure": {"cell": {"a": 9.41, "b": 6.481, "c": 6.256}, "sites": [["Ag", "4b", 0.2433, 0.1893, 0], ["In", "2a", 0, 0.3536, 0.4957], ["Sb", "2a", 0, 0.7341, 0.0232], ["S", "2a", 0, 0.3559, 0.0919], ["S", "2a", 0, 0.7183, 0.625], ["S", "4b", 0.2269, 0.1987, 0.5927]], "relaxed_in": "r²SCAN+rVV10", "starting_structure": "a calculated one from the Alexandria database"}, "ground_state": {"method": "r²SCAN+rVV10", "program": "dft", "energy_above_hull_meV_per_atom": 71, "band_gap_eV": 1.37, "band_gap_with_spin_orbit_eV": 1.35, "magnetic_order": "none"}, "notes_on_the_results": {"notes": ["With 2% less and more volume (steps of 0.02 in ln V), and the shape and atoms relaxed, the pressure changes by +0.80 and −0.76 GPa, which is a bulk modulus of 39.1 GPa. Each 1% of volume changes a by −0.02%, b by 0.64% and c by 0.39%.", "The r²SCAN+rVV10 gap changes by −57 meV when squeezed and by +52 meV when stretched, so dE/d ln V is 2.71 eV and dE/dP is −69.2 meV per GPa.", "The least direct gap changes by −47 meV when squeezed and by +39 meV when stretched. Those make no single slope. The squeezed side alone gives a dE/d ln V of 2.37 eV and the stretched side 1.97, and neither counts as a result."]}, "run_times": {"this_property": ["r²SCAN+rVV10 relaxation in a fixed cell, 6 runs (16 atoms, 96 k-points): from 18 s (4 steps) to 37 s (6 steps) on 16 vCPUs (AMD EPYC), summing to 2.8 min.", "r²SCAN+rVV10 single point with band energies, 3 runs (16 atoms, 24 k-points, bands at 76 k-points): 15 to 16 s each on 16 vCPUs (AMD EPYC), summing to 47 s.", "Together these used 58 vCPU-minutes."]}}